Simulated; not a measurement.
{"formula": "Ti3Mn2Ru", "space_group": "P4/mmm", "property": "electric field gradients and quadrupole couplings", "method": {"name": "r²SCAN", "program": "dft", "known_error": "In our tests on 74 crystals, none a known magnet or with a U, 83 quadrupole couplings lay typically 10% from the measured ones, but small ones can be far off, and in four salts with nearly degenerate d orbitals Fe's Mössbauer splittings were mostly 1.6 to 3 times too large."}, "notes": ["The gradients are for atoms at rest. Vzz is the tensor's principal value of largest size. A coupling is the size of eQVzz/h, for the isotope's tabulated quadrupole moment Q (Stone, IAEA, INDC(NDS)-0833, 2021). A site's number counts its element's sites in the structure's order.", "The gradients are those of the magnetic state, whose order, uneven filling of the orbitals or slight distortion can give a site a gradient or an asymmetry that the structure's symmetry forbids. Where it makes a site's atoms differ, the largest is given. An NQR line leaves out the hyperfine field of that order, which would split it.", "The remaining notes are on the crystal's structure and ground state.", "r²SCAN can give a metal moments that are too large, or that the real one lacks, and can choose the wrong order."], "caution": "Some of these results are doubtful; see the notes after them.", "values": {"sites": {"Ti1": {"Vzz_1e21_V_per_m2": 0.67, "asymmetry": 0.0, "isotope": "49Ti", "quadrupole_coupling_size_MHz": 4.0, "highest_NQR_line_MHz": 0.858}, "Ti2": {"Vzz_1e21_V_per_m2": -0.27, "asymmetry": 0.0, "isotope": "49Ti", "quadrupole_coupling_size_MHz": 1.6, "highest_NQR_line_MHz": 0.343}, "Mn": {"Vzz_1e21_V_per_m2": -0.07, "asymmetry": 0.0, "Vzz_axis": "along c", "isotope": "55Mn", "quadrupole_coupling_size_MHz": 0.544, "highest_NQR_line_MHz": 0.163}, "Ru": {"Vzz_1e21_V_per_m2": 0.49, "asymmetry": 0.0, "isotope": "101Ru", "quadrupole_coupling_size_MHz": 5.46, "highest_NQR_line_MHz": 1.64}}}, "structure": {"cell": {"a": 3.038, "c": 9.117}, "sites": [["Ti", "1a", 0, 0, 0], ["Ti", "2g", 0, 0, 0.3316], ["Mn", "2h", 0.5, 0.5, 0.1636], ["Ru", "1d", 0.5, 0.5, 0.5]], "relaxed_in": "r²SCAN", "starting_structure": "a calculated one from the Alexandria database"}, "ground_state": {"method": "r²SCAN", "program": "dft", "energy_above_hull_meV_per_atom": 0, "magnetic_order": "ferrimagnetic", "kind_of_order_is_decided_in_this_method": false}, "notes_on_the_results": {"notes": ["At Mn, a coarser mesh of k-points changes the gradient by 15%.", "By Löwdin's projections, Mn's d orbitals hold 5.92 electrons, and dxy + dx²−y² − (dxz + dyz)/2 − dz² is 0.00, with z along the axis of Vzz. These counts move charge from anions to cations, so they compare only between sites with like neighbours, and to about 0.03 electron. A positive imbalance makes Vzz more positive, but uneven p orbitals, which aren't counted, often outweigh it.", "At Ti1, Ti2 and Ru, a coarser mesh of k-points may change the gradient by up to a quarter, or by 0.04 × 10²¹ V/m² where it is small.", "The remaining notes are on the crystal's structure and ground state.", "The magnetic order is undecided, since the lowest states are too close to rank with confidence."]}, "run_times": {"this_property": ["r²SCAN single point with electric field gradients, 2 runs (6 atoms, spin-polarised): 54 s (2,250 k-points) and 71 s (4,704 k-points) on 16 vCPUs.", "r²SCAN single point (6 atoms, 1,024 k-points, spin-polarised): 67 s on 4 vCPUs (AMD EPYC).", "Together these used 38 vCPU-minutes."]}}